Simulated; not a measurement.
{"material": "amorphous Al₀.₉Si₀.₁O₀.₉₄N₀.₄ on 4H-SiC", "family": "amorphous insulators on GaN and silicon carbide", "design": {"channel": "4H-SiC", "host": "Al", "guest": "Si", "share": 0.1, "nitrogen": 0.3}, "what": "one cell of amorphous Al₀.₉Si₀.₁O₀.₉₄N₀.₄", "formula": "Al50N22O52Si5", "method": "Quenched from the melt with the learned potential PET-MAD, which also gave the vibrations, and relaxed with its cell in r²SCAN (our DFT code). The gap with vibrations is from one snapshot, so its difference from the gap at rest is noisy. A gap is at Γ. It passes over one filled level for every 20 anions, and up to as many empty ones that are spread over fewer than ten atoms. Our DFT code is version 0.2.0, and VASP is version 6.6.1, in our patched build r10. PET-MAD gives forces in two ways, as the gradient of its energy and by a quicker direct prediction, which needn't agree with it. This cell was quenched with the gradient, and the glasses in the method's own check against measurements with the direct forces. The optical permittivity is from r²SCAN in VASP.", "check_against_measurements": {"summary": "Barriers for holes were compared with 18 photoemission values from three groups, mostly of simple oxides on GaN. A change of insulator within one group's values was 0.63 eV off, against 1.03 eV for predicting no change, but among the metal oxides alone it was hardly better than predicting no change. Barriers for electrons failed the same check (1.6 eV off, no better than no change), and oxynitrides, the interface's own dipole and the other properties are unchecked.", "properties": {"barrier for holes": {"bar": "missed, with an error in a change of 0.63 eV, where 0.5 was allowed and predicting no change gives 1.03", "least_change_taken_as_resolved": "0.65 eV"}}, "failed": {"barrier for electrons": "an error in a change of 1.63 eV, against a bar of 0.50 and 1.60 for predicting no change"}}, "known_limit": "Against 12 measured cases on GaN and SiC, ten of this method's conduction edges were within about 0.8 eV, as often high as low. MgO's was about 3 eV too low, and that of an oxide of Al and Ti 1.5 eV too high. So a change in the barrier for electrons between insulators was no better than predicting none.", "caveats": ["By our own rule, a cell is partly crystallised if its cations' strongest Bragg peak is over half a perfect crystal's. Glassy ones have 0.15 to 0.4 of it, and some lie between.", "The hybrid's gaps of these glasses can miss those of real films by about 2 eV either way. Silica's is 9.9 eV against a measured 8.9 (Afanas'ev and Stesmans, 2000), and MgO's barriers on GaN are 2.3 eV for holes and 0.1 for electrons, against a measured 1.2 and 2.8 (Supardan and colleagues, 2019)."], "quench_ps": 13.8, "partly_crystallised": false, "density_g_cm3": 3.048, "optical_permittivity_zz": 3.192, "gap_ev": {"r2scan": 3.677, "hse06": 4.609, "dielectric_dependent_pbe0": 5.929, "dielectric_dependent_pbe0_with_vibrations": 5.651}, "cations": {"Al": {"anions_around": 4.34, "median_bond_angstrom": 1.837}, "Si": {"anions_around": 4.0, "median_bond_angstrom": 1.693}}, "largest_force_left_ev_angstrom": 0.024, "structure_from_learned_potential": {"lattice_angstrom": [[11.299, 0.0, 0.0], [0.0, 11.299, 0.0], [0.0, 0.0, 11.299]], "sites_fractional": [["O", 0.7527, 0.487, 0.2399], ["O", 0.4527, 0.8552, 0.6038], ["N", 0.1183, 0.8011, 0.2613], ["Al", 0.0888, 0.6542, 0.1827], ["N", 0.816, 0.9107, 0.1674], ["Al", 0.6034, 0.308, 0.5458], ["N", 0.5863, 0.1721, 0.641], ["N", 0.5667, 0.2252, 0.4049], ["Al", 0.2797, 0.1033, 0.0761], ["O", 0.2978, 0.476, 0.6868], ["O", 0.3148, 0.639, 0.9573], ["N", 0.1721, 0.5424, 0.2684], ["O", 0.0408, 0.2473, 0.2562], ["N", 0.41, 0.1882, 0.0578], ["Al", 0.6951, 0.0995, 0.7408], ["O", 0.5666, 0.954, 0.0172], ["O", 0.4288, 0.6273, 0.1992], ["Al", 0.942, 0.526, 0.02], ["O", 0.7952, 0.5933, 0.037], ["Si", 0.7889, 0.6116, 0.1871], ["Al", 0.5916, 0.394, 0.9829], ["Al", 0.7873, 0.8392, 0.8115], ["O", 0.9546, 0.4025, 0.116], ["Al", 0.4331, 0.6844, 0.5178], ["Al", 0.4213, 0.7826, 0.2352], ["Al", 0.6584, 0.9493, 0.1502], ["Al", 0.6816, 0.1805, 0.2982], ["Si", 0.3934, 0.435, 0.5847], ["Al", 0.0361, 0.35, 0.5635], ["O", 0.5563, 0.8696, 0.2467], ["N", 0.192, 0.9125, 0.4754], ["Al", 0.5591, 0.0825, 0.5046], ["Al", 0.1893, 0.5918, 0.6256], ["Al", 0.887, 0.7679, 0.5699], ["O", 0.6977, 0.4484, 0.5477], ["Al", 0.7859, 0.9751, 0.4743], ["O", 0.3207, 0.2156, 0.7697], ["Al", 0.8797, 0.7992, 0.2689], ["Al", 0.4554, 0.2999, 0.1722], ["Al", 0.0445, 0.7471, 0.8033], ["O", 0.355, 0.3085, 0.5374], ["N", 0.7249, 0.5056, 0.7835], ["O", 0.8937, 0.617, 0.5974], ["Al", 0.4285, 0.5747, 0.0473], ["N", 0.9309, 0.6505, 0.2122], ["Al", 0.3206, 0.5151, 0.2353], ["Al", 0.8938, 0.9896, 0.058], ["N", 0.0996, 0.5985, 0.7644], ["Al", 0.1193, 0.061, 0.4581], ["Al", 0.7587, 0.2386, 0.0888], ["Al", 0.3464, 0.8326, 0.7191], ["O", 0.6532, 0.947, 0.7785], ["O", 0.0132, 0.8175, 0.6613], ["N", 0.1519, 0.8235, 0.8914], ["Si", 0.1302, 0.9651, 0.9368], ["Al", 0.0867, 0.5346, 0.4032], ["Al", 0.5478, 0.1126, 0.0164], ["O", 0.76, 0.7999, 0.6573], ["Al", 0.9262, 0.1162, 0.8786], ["Al", 0.3322, 0.3273, 0.9866], ["N", 0.9029, 0.1604, 0.0381], ["O", 0.8143, 0.2668, 0.2506], ["O", 0.7173, 0.7158, 0.251], ["O", 0.9175, 0.4115, 0.6561], ["O", 0.2212, 0.4057, 0.9005], ["Al", 0.6516, 0.8103, 0.3626], ["N", 0.0835, 0.0827, 0.8591], ["O", 0.1817, 0.2381, 0.0824], ["O", 0.5861, 0.1536, 0.8681], ["Si", 0.6235, 0.5145, 0.6715], ["Al", 0.0216, 0.2586, 0.098], ["Al", 0.2353, 0.3501, 0.7549], ["Si", 0.1929, 0.7826, 0.3927], ["O", 0.1184, 0.2788, 0.6853], ["N", 0.6304, 0.94, 0.4772], ["O", 0.5806, 0.7173, 0.4623], ["O", 0.8942, 0.7101, 0.8317], ["Al", 0.4893, 0.2453, 0.7693], ["O", 0.1313, 0.6755, 0.4755], ["O", 0.0211, 0.0371, 0.3352], ["Al", 0.8851, 0.4121, 0.2642], ["O", 0.5576, 0.643, 0.6586], ["Al", 0.3015, 0.8072, 0.9686], ["O", 0.4059, 0.0614, 0.4684], ["O", 0.3446, 0.2793, 0.2838], ["Al", 0.6987, 0.6099, 0.9108], ["O", 0.3972, 0.5351, 0.4828], ["O", 0.2066, 0.1805, 0.4164], ["O", 0.053, 0.9625, 0.0701], ["Al", 0.9311, 0.5554, 0.7471], ["N", 0.3741, 0.4311, 0.106], ["Al", 0.1954, 0.2144, 0.2621], ["O", 0.1385, 0.4662, 0.5353], ["N", 0.8409, 0.1999, 0.7684], ["Al", 0.1069, 0.9559, 0.2222], ["N", 0.8483, 0.8318, 0.426], ["O", 0.6719, 0.7613, 0.8953], ["Al", 0.1763, 0.1228, 0.7291], ["O", 0.226, 0.06, 0.2156], ["O", 0.3018, 0.7055, 0.6369], ["N", 0.6547, 0.1167, 0.147], ["O", 0.953, 0.2264, 0.4967], ["O", 0.4676, 0.3514, 0.8939], ["N", 0.0685, 0.0656, 0.612], ["O", 0.7923, 0.0956, 0.3758], ["O", 0.2543, 0.9588, 0.7054], ["O", 0.6004, 0.3347, 0.128], ["Al", 0.9275, 0.1718, 0.3437], ["Al", 0.8187, 0.3612, 0.8204], ["O", 0.3458, 0.8253, 0.1119], ["Al", 0.6141, 0.8134, 0.5921], ["Al", 0.3588, 0.9156, 0.4812], ["O", 0.4189, 0.8311, 0.8562], ["Al", 0.5654, 0.8755, 0.8864], ["O", 0.8641, 0.9602, 0.8991], ["N", 0.5198, 0.401, 0.6599], ["N", 0.3514, 0.777, 0.3876], ["Al", 0.183, 0.5625, 0.9069], ["O", 0.9326, 0.4587, 0.8796], ["O", 0.5692, 0.5523, 0.9834], ["Al", 0.3686, 0.209, 0.4244], ["N", 0.9468, 0.4492, 0.4078], ["Al", 0.124, 0.9177, 0.6252], ["Al", 0.9239, 0.14, 0.6303], ["O", 0.8103, 0.0367, 0.6155], ["O", 0.268, 0.9906, 0.9755], ["Al", 0.8492, 0.4852, 0.5284], ["O", 0.0827, 0.5986, 0.0262], ["O", 0.7362, 0.3341, 0.9585]]}, "structure_after_r2scan": {"lattice_angstrom": [[11.144, 0.092, -0.066], [0.092, 11.496, -0.195], [-0.066, -0.195, 11.185]], "sites_fractional": [["O", 0.7537, 0.4879, 0.2375], ["O", 0.4487, 0.8591, 0.6082], ["N", 0.1022, 0.8055, 0.2625], ["Al", 0.0887, 0.6531, 0.1835], ["N", 0.8203, 0.9024, 0.1644], ["Al", 0.6036, 0.3043, 0.5456], ["N", 0.5868, 0.1733, 0.6399], ["N", 0.563, 0.2212, 0.4029], ["Al", 0.2812, 0.1069, 0.0726], ["O", 0.3017, 0.4779, 0.6887], ["O", 0.3132, 0.6353, 0.9604], ["N", 0.1771, 0.5509, 0.2714], ["O", 0.0377, 0.2465, 0.2563], ["N", 0.4121, 0.1895, 0.0538], ["Al", 0.6944, 0.096, 0.7376], ["O", 0.5674, 0.9509, 0.0123], ["O", 0.432, 0.6311, 0.2008], ["Al", 0.9416, 0.5218, 0.0241], ["O", 0.7962, 0.5943, 0.0383], ["Si", 0.7863, 0.6133, 0.1922], ["Al", 0.5937, 0.3954, 0.9898], ["Al", 0.7937, 0.8309, 0.813], ["O", 0.9545, 0.3994, 0.1163], ["Al", 0.4455, 0.6819, 0.5306], ["Al", 0.4212, 0.7845, 0.2378], ["Al", 0.659, 0.9439, 0.1506], ["Al", 0.6814, 0.1755, 0.2978], ["Si", 0.3964, 0.4369, 0.5829], ["Al", 0.0376, 0.3545, 0.5559], ["O", 0.5551, 0.8731, 0.2486], ["N", 0.1887, 0.9134, 0.4759], ["Al", 0.557, 0.0851, 0.5012], ["Al", 0.193, 0.5917, 0.6282], ["Al", 0.888, 0.7653, 0.5659], ["O", 0.6961, 0.4439, 0.5447], ["Al", 0.7899, 0.9771, 0.4718], ["O", 0.3226, 0.2158, 0.7687], ["Al", 0.9075, 0.8057, 0.2691], ["Al", 0.4564, 0.297, 0.1757], ["Al", 0.0476, 0.7453, 0.7999], ["O", 0.3525, 0.3132, 0.5339], ["N", 0.7282, 0.5072, 0.7836], ["O", 0.8902, 0.6176, 0.5967], ["Al", 0.4276, 0.5719, 0.051], ["N", 0.9303, 0.6486, 0.2197], ["Al", 0.3292, 0.5221, 0.2459], ["Al", 0.8906, 0.9895, 0.0577], ["N", 0.1, 0.5964, 0.7651], ["Al", 0.1198, 0.0617, 0.4578], ["Al", 0.7534, 0.2381, 0.0893], ["Al", 0.3394, 0.8344, 0.7212], ["O", 0.6303, 0.9415, 0.7576], ["O", 0.014, 0.8186, 0.6615], ["N", 0.1549, 0.8251, 0.8873], ["Si", 0.1341, 0.9667, 0.9324], ["Al", 0.0849, 0.5391, 0.4023], ["Al", 0.5495, 0.1072, 0.0139], ["O", 0.7647, 0.8058, 0.657], ["Al", 0.9234, 0.1158, 0.878], ["Al", 0.3362, 0.3276, 0.9863], ["N", 0.8989, 0.1572, 0.0398], ["O", 0.8104, 0.2658, 0.2546], ["O", 0.6979, 0.7086, 0.2476], ["O", 0.9188, 0.4148, 0.6531], ["O", 0.2244, 0.4052, 0.8997], ["Al", 0.6571, 0.8085, 0.3657], ["N", 0.0832, 0.0832, 0.8592], ["O", 0.1798, 0.2363, 0.083], ["O", 0.5917, 0.1475, 0.8677], ["Si", 0.6221, 0.5092, 0.6722], ["Al", 0.0194, 0.2562, 0.097], ["Al", 0.2397, 0.3511, 0.7494], ["Si", 0.1886, 0.7825, 0.3933], ["O", 0.1202, 0.282, 0.679], ["N", 0.6319, 0.9476, 0.4752], ["O", 0.5884, 0.7303, 0.4776], ["O", 0.8979, 0.7092, 0.8331], ["Al", 0.4926, 0.2426, 0.7696], ["O", 0.123, 0.6814, 0.475], ["O", 0.0235, 0.0389, 0.3298], ["Al", 0.883, 0.4078, 0.2644], ["O", 0.5453, 0.6282, 0.6605], ["Al", 0.3007, 0.8004, 0.9705], ["O", 0.402, 0.0602, 0.4689], ["O", 0.3432, 0.2726, 0.2832], ["Al", 0.6961, 0.6109, 0.9131], ["O", 0.402, 0.5346, 0.4803], ["O", 0.2038, 0.18, 0.4175], ["O", 0.0539, 0.9631, 0.0647], ["Al", 0.9294, 0.5543, 0.7483], ["N", 0.3794, 0.4309, 0.113], ["Al", 0.1936, 0.2123, 0.2624], ["O", 0.1411, 0.4711, 0.5331], ["N", 0.8412, 0.2042, 0.7693], ["Al", 0.1131, 0.9569, 0.2163], ["N", 0.8482, 0.8316, 0.423], ["O", 0.6722, 0.7609, 0.89], ["Al", 0.1757, 0.1257, 0.7293], ["O", 0.2292, 0.061, 0.2119], ["O", 0.3018, 0.7055, 0.6378], ["N", 0.6577, 0.1104, 0.1452], ["O", 0.9496, 0.2295, 0.4956], ["O", 0.4727, 0.3487, 0.8956], ["N", 0.0655, 0.0692, 0.6109], ["O", 0.7947, 0.0936, 0.374], ["O", 0.2515, 0.9629, 0.708], ["O", 0.6041, 0.3273, 0.1302], ["Al", 0.927, 0.1721, 0.3423], ["Al", 0.8201, 0.3628, 0.8224], ["O", 0.3335, 0.8246, 0.1187], ["Al", 0.6164, 0.8476, 0.6016], ["Al", 0.3582, 0.9148, 0.4827], ["O", 0.4155, 0.8226, 0.8579], ["Al", 0.5617, 0.8721, 0.8787], ["O", 0.8547, 0.9624, 0.8943], ["N", 0.5216, 0.3961, 0.6614], ["N", 0.3489, 0.7758, 0.3883], ["Al", 0.1815, 0.5583, 0.9078], ["O", 0.9368, 0.4581, 0.8796], ["O", 0.5694, 0.5507, 0.9858], ["Al", 0.3669, 0.2069, 0.4245], ["N", 0.9501, 0.4461, 0.4083], ["Al", 0.1186, 0.9226, 0.626], ["Al", 0.9221, 0.148, 0.6291], ["O", 0.8113, 0.0406, 0.6165], ["O", 0.2728, 0.9912, 0.9734], ["Al", 0.8474, 0.4859, 0.5269], ["O", 0.0811, 0.596, 0.0283], ["O", 0.7391, 0.3373, 0.9607]]}, "run_times": ["r²SCAN and HSE06 on the channel's crystal in our DFT code (8 atoms): 8 s on 16 vCPUs (Intel Xeon).", "melt and quench of the insulator on the channel with PET-MAD, 10 runs (298 atoms): 818 to 1,655 s each on 16 vCPUs (AMD EPYC, Intel Xeon).", "r²SCAN relaxation of the stack in our DFT code, 10 runs (394 atoms): 141 to 521 s each on 16 vCPUs (AMD EPYC, Intel Xeon).", "melt, quench and vibrations of the glass with PET-MAD, on its energy's gradient, 6 runs (129 atoms): 3,103 to 5,280 s each on 4 vCPUs (AMD EPYC, Intel Xeon).", "r²SCAN relaxation of the glass in our DFT code, 6 runs (129 atoms): 105 to 243 s each on 16 vCPUs (AMD EPYC).", "levels of the glass in our DFT code, once with HSE06 and twice with dielectric-dependent PBE0, 6 runs (129 atoms): 120 to 178 s each on 16 vCPUs (AMD EPYC)."]}